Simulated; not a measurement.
{"formula": "BaAu6Al", "space_group": "R-3m", "property": "relaxed structure and formation energy", "method": {"name": "r²SCAN", "program": "dft", "known_error": "On alloys and other crystals with few anions or none in our tests, it missed measured formation enthalpies by 0.05 eV per atom and volumes by 1.5% on average. Its competing phases and elements may have used any of our builds. Put on one zero, their energies agreed within 0.13 meV per atom in nine of ten, but about one magnetic run in fifty ended in another state."}, "notes": ["A learned potential took the relaxation's first steps, and DFT finished it. No distortion of lower symmetry was looked for, except any that an order of spins or orbitals brings, so the crystal may be unstable against one.", "The values with spin–orbit coupling rest on a further run, with no atom moved. All the others leave it out.", "The hull is built from a list of measured and predicted phases of these elements, in the same method. Most of those were relaxed by a learned potential and then loosely by DFT, which in a few left the potential's cell as it was.", "In our tests the cohesive energies of 22 transition metals missed by 0.4 eV per atom on average, and a compound carries its elements' errors in proportion.", "The states at the Fermi level are averaged over about 0.1 eV.", "The formation energy is relative to bcc Ba, fcc Au and fcc Al.", "Our list of phases has no other structure of this formula, so none was compared."], "structure": {"cell": {"a": 6.891, "c": 13.143}, "sites": [["Ba", "3a", 0, 0, 0], ["Au", "18h", 0.1341, 0.8659, 0.2312], ["Al", "3b", 0, 0, 0.5]], "relaxed_in": "r²SCAN", "before_relaxation": {"source": "a calculated one from the Alexandria database", "space_group": "R-3m", "cell": {"a": 6.972, "c": 13.243}, "sites": [["Ba", "3a", 0, 0, 0], ["Au", "18h", 0.1342, 0.8658, 0.2313], ["Al", "3b", 0, 0, 0.5]]}}, "values": {"formation_energy_eV_per_atom": -0.446, "energy_above_hull_meV_per_atom": 51, "cohesive_energy_eV_per_atom": 3.72, "band_gap_eV": 0.0, "states_at_fermi_level_per_eV_per_atom": 0.22, "unenhanced_sommerfeld_coefficient_mJ_per_K2_per_mol_of_atoms": 0.52, "density_g_per_cm3": 12.41, "volume_Å3_per_atom": 22.52, "magnetic_order": "none", "formation_energy_with_spin_orbit_eV_per_atom": -0.441, "band_gap_with_spin_orbit_eV": 0.0, "states_at_fermi_level_with_spin_orbit_per_eV_per_atom": 0.23, "dimensions_of_bonding": 3, "is_polar": false, "nearest_neighbours_Å": {"Au–Al": 2.52, "Ba–Au": 3.43}, "neighbours": {"Ba": "18 Au (6 at 3.43 and 12 at 3.72 Å)", "Au": "1 Al at 2.52 Å, 5 Au (2 at 2.77, 1 at 2.80 and 2 at 2.92 Å) and 3 Ba (1 at 3.43 and 2 at 3.72 Å)", "Al": "6 Au at 2.52 Å"}, "lowest_mixture_of_other_formulas": [{"formula": "BaAu5Al2", "space_group": "Pnma", "share_of_atoms": 0.5, "formation_energy_eV_per_atom": -0.625, "structure_is_by_analogy": true}, {"formula": "Ba2Au17", "space_group": "R-3m", "share_of_atoms": 0.339, "formation_energy_eV_per_atom": -0.313, "structure_is_from": "Alexandria"}, {"formula": "BaAu5", "space_group": "P6/mmm", "share_of_atoms": 0.161, "formation_energy_eV_per_atom": -0.486, "structure_is_from": "the Materials Project"}], "energy_above_that_mixture_meV_per_atom": 51}, "notes_on_the_results": {"notes": ["The relaxed crystal is itself among the listed phases, one from Alexandria.", "No lower state came from starting with parallel spins."]}, "run_times": {"relaxation_and_ground_state": ["The learned potential PET-MAD, first guess at the structure, which DFT may not use (8 atoms): 14 s on 4 vCPUs (AMD EPYC).", "r²SCAN single point, 5 runs (8 atoms): from 8 s (175 k-points, light settings) to 19 s (676 k-points) on 4 vCPUs (AMD EPYC), summing to 58 s.", "r²SCAN relaxation (8 atoms, 256 k-points, 5 steps): 9 s on 16 vCPUs (AMD EPYC).", "r²SCAN single point with band energies (8 atoms, 7×7×7 k-mesh, bands at 162 k-points): 12 s on 16 vCPUs (AMD EPYC).", "r²SCAN single point with density of states (8 atoms, 5×5×5 k-mesh, 10×10×10 k-mesh for the density of states): 24 s on 4 vCPUs (AMD EPYC).", "r²SCAN+SOC single point with density of states (8 atoms, 5×5×5 k-mesh, 10×10×10 k-mesh for the density of states): 24 s on 16 vCPUs (AMD EPYC).", "Together these used 18 vCPU-minutes."]}}